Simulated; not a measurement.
{"formula": "Ni3Pd2", "space_group": "R-3m", "property": "surface energy and work function", "of": {"face": "(0 0 0 1)", "termination": "Pd, with Ni at 2.10 Å beneath it as cut"}, "method": {"name": "r²SCAN on a slab", "program": "dft", "known_error": "In our r²SCAN tests on four faces of Fe and Ni, work functions were 0.25 to 1.0 eV too low, and Fe's mean surface energy matched measurement; other magnets' are untested."}, "notes": ["The slab was started in the crystal's magnetic order, and no other was tried at the face.", "The surface stress is rough: in our test on one face of a metal, it went from 0.8 to 1.9 N/m with the mesh and the thickness.", "The moments are sizes, for each element's outermost atoms, however deep those lie. Each is within a sphere whose radius is about 0.4 of its atom's shortest bond, so a change in that bond at the face changes the value by that alone.", "The cut breaks 49.7 Pd–Pd (2.84 Å) bonds per nm², for the two new faces together.", "The slab is bare and stoichiometric. A learned potential (PET-OMat) chose its cut and starting positions, from which r²SCAN relaxed it. A reconstruction may have been missed, and no other thickness was tried.", "The remaining notes are on the crystal's structure and ground state.", "r²SCAN can give a metal moments that are too large, or that the real one lacks, and can choose the wrong order."], "caution": "The crystal's structure or ground state is in some doubt; see the notes after the results.", "structure": {"cell": {"a": 2.64, "c": 31.405}, "sites": [["Ni", "3a", 0, 0, 0], ["Ni", "6c", 0, 0, 0.3949], ["Pd", "6c", 0, 0, 0.2048]], "relaxed_in": "r²SCAN", "starting_structure": "a calculated one from the Alexandria database", "slab": {"atoms": 10, "thickness_A": 20.9, "surface_cell": {"a": 2.64, "b": 2.64, "gamma": 120.0}}}, "values": {"surface_energy_J_per_m2": 1.22, "work_function_eV": 4.78, "tensile_surface_stress_averaged_over_directions_N_per_m": 1.8, "outer_atoms_move_out_from_slab_middle_A": {"Pd": -0.02}, "moment_within_spheres_of_topmost_atoms_μB": {"Ni": 1.03}, "their_moment_within_spheres_in_the_crystal_μB": {"Ni": 1.01}}, "ground_state": {"method": "r²SCAN", "program": "dft", "energy_above_hull_meV_per_atom": 77, "magnetic_order": "antiferromagnetic", "kind_of_order_is_decided_in_this_method": false}, "notes_on_the_results": {"notes": ["The remaining notes are on the crystal's structure and ground state.", "The magnetic order is undecided, since the lowest states are too close to rank with confidence."]}, "run_times": {"this_property": ["The learned potential PET-OMat, first guess at the structure, which DFT may not use (10 atoms): 8 s on 4 vCPUs (Intel Xeon).", "The learned potential PET-OMat, screening and relaxations of candidate slabs, 3 runs (at most 96 atoms): from 51 s (1 face) to 2.8 min (14 faces) on 16 vCPUs (AMD EPYC), summing to 4.5 min.", "r²SCAN relaxation in a fixed cell, 5 runs (spin-polarised, cell with vacuum): from 22 s (10 atoms, 196 k-points, 4 steps) to 34 min (50 atoms, 28 k-points, 11 steps) on 16 vCPUs (Intel Xeon), summing to 75 min.", "r²SCAN single point, 8 runs (spin-polarised): from 34 s (10 atoms, 441 k-points, cell with vacuum) to 11 min (50 atoms, 63 k-points, cell with vacuum) on 16 vCPUs (Intel Xeon), summing to 41 min.", "Together these used 32 vCPU-hours.", "These runs were for 5 cuts of its faces together."]}}